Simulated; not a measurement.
{"formula": "Mn2HfSe6", "space_group": "C2/m", "property": "refractive index and optical absorption", "method": {"name": "r²SCAN+rVV10 by independent particles, moved to HSE06's gap, without excitons, local fields, phonons or spin–orbit coupling", "program": "dft", "known_error": "In our test on PbTe, whose gap spin–orbit coupling nearly closes, this method falsely made it a solar cell of 28% efficiency."}, "notes": ["In a magnet one shift for all transitions is crude, and those within an ion's own shell, which colour many such crystals, are missing. Local fields would lower the index and the absorption most for light polarised perpendicular to its layers. In our tests on four layered semiconductors, that index less the one within the layers was 0.2 to 0.6 too high, so a large birefringence may be half the real one, and a small one many times too small or of the wrong sign.", "HSE06 can hold up moments and open a false gap in a compound that is really a metal, as many with one d electron or a mixed valence are.", "The onsets share the error of HSE06's gap. In our tests on 44 magnetic insulators of 3d metals, HSE06 missed the measured gap, mostly an edge of absorption, by 0.7 eV on average, and was usually too wide.", "The remaining notes are on the crystal's structure and ground state.", "r²SCAN+rVV10 can choose the wrong magnetic order, or give one to a crystal that really has none."], "caution": "Some of these results are doubtful; see the notes after them.", "structure": {"cell": {"a": 13.764, "b": 3.631, "c": 8.472, "beta": 106.5}, "sites": [["Mn", "4i", 0.332, 0, 0.6701], ["Hf", "2a", 0, 0, 0], ["Se", "4i", 0.1503, 0, 0.521], ["Se", "4i", 0.1987, 0, 0.1457], ["Se", "4i", 0.478, 0, 0.2144]], "relaxed_in": "r²SCAN+rVV10", "starting_structure": "a calculated one from the Alexandria database"}, "values": {"refractive_index_at_long_wavelengths": 4.02, "electronic_permittivity": 16.1, "refractive_index_at_589_nm": 3.68, "refractive_index_at_589_nm_by_polarisation": {"at 31° from c": 3.72, "at 15° from a": 3.5, "along b": 3.85}, "birefringence_at_long_wavelengths": 0.924, "birefringence_at_589_nm": 0.346, "abbe_number": null, "onset_of_direct_absorption_at_1_per_μm_eV": 0.84, "onset_above_band_gap_eV": 0.5, "onset_of_direct_absorption_at_10_per_μm_eV": 1.17, "direct_absorption_at_589_nm_per_μm": 41, "efficiency_of_an_ideal_solar_cell_0.5_μm_thick_by_direct_absorption_percent": 5.2}, "ground_state": {"method": "r²SCAN+rVV10", "program": "dft", "energy_above_hull_meV_per_atom": 26, "magnetic_order": "antiferromagnetic"}, "notes_on_the_results": {"notes": ["Spin–orbit coupling takes much of r²SCAN+rVV10's gap, so this spectrum, which lacks it, may be far from the real one.", "Every transition is moved up by 0.17 eV, which makes the least direct gap 0.63 eV, as in HSE06. The band gap in HSE06 is 0.34 eV, and without phonons nothing is absorbed between the two.", "The transition across r²SCAN+rVV10's least direct gap is forbidden or nearly so: its Kane energy 2|p|²/m is under 0.01 eV. The first transition at that point whose mean Kane energy is 1 eV or more lies 0.59 eV higher.", "The polarisations' onsets lie close together: their spread, from where one reaches 1 per μm to where all do, is 0.06 eV.", "Up to 8 eV, the mean ε₂, smoothed, has peaks of 15 at 1.5 eV and 5.3 at 6.7 eV.", "Light of 589 nm lies above the direct gap, so the index there is the real part of a complex one, which we haven't tested and which can change fast with the wavelength. The mean index doesn't rise from 656 nm to 486, where it is 3.87 and 3.15, so it has no Abbe number.", "Sunlight (AM1.5G) offers 68.1 mA/cm² above the band gap of 0.34 eV, of which a film 500 nm thick on a mirror, with no reflection at its front, absorbs 54.9 by direct transitions. With only the radiative loss of a perfect absorber with that gap, a film's efficiency would be 5.2%.", "The remaining notes are on the crystal's structure and ground state.", "The ground state's band edges weren't searched for again with spin–orbit coupling, so its gap with that may be too wide.", "Calculated moments can open a gap as narrow as this crystal's in one that is really a metal, as r²SCAN's do in TaSe₂, though a real gap may also be wider."]}, "run_times": {"this_property": ["HSE06 single point with band energies, 3 runs (18 atoms, 24 k-points, spin-polarised): from 3.0 min (bands at 6 k-points) to 3.1 min (bands at 11 k-points) on 16 vCPUs (AMD EPYC), summing to 9.1 min.", "PBEsol+U single point, 6 runs (18 atoms, 12 k-points, spin-polarised): 17 to 30 s each on 4 vCPUs (AMD EPYC), summing to 2.3 min.", "PBEsol+U search for the lowest filling of the orbitals (18 atoms, 12 k-points, spin-polarised, light settings): 41 s on 4 vCPUs (AMD EPYC).", "HSE06 single point with band energies (18 atoms, 24 k-points, bands at 6 k-points, spin-polarised): 17 min on 16 vCPUs (AMD EPYC).", "r²SCAN+rVV10 single point with independent-particle optics, 2 runs (18 atoms, 300 k-points, spin-polarised): 3.9 min (1 k-point for the optics, 53 empty bands) and 74 min (106 empty bands) on 16 vCPUs (AMD EPYC).", "Together these used 28 vCPU-hours."]}}